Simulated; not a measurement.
{"formula": "GdAg2Si2", "space_group": "I4/mmm", "property": "Mössbauer parameters", "of": {"nucleus": "155Gd"}, "method": {"name": "r²SCAN", "program": "dft", "known_error": "In our tests its isomer shifts missed 17 measured ones by 0.02 mm/s on average, of a range of 0.7."}, "notes": ["The parameters are for atoms at rest. Velocities are for the γ ray of 86.5 keV. The coupling is eQVzz, for the ground level's tabulated quadrupole moment Q of +1270 mb (Stone, IAEA, INDC(NDS)-0833, 2021).", "The isomer shift is against a source in SmPd₃, from the density at the nucleus by a straight line that is fitted to the measured shifts of 17 sites. Thirteen of those sites are in closely related silicides, and none is in an oxide. In our tests on three metals, Vzz was 0.4 to 1.6 times the measured one.", "Spin–orbit coupling is left out, which can move the gradients at and beside Gd. In our tests it moved some heavy elements' by next to nothing, and Bi's in Bi₂Se₃ by over half.", "The gradients are those of the magnetic state, whose order, uneven filling of the orbitals or slight distortion can give a site a gradient or an asymmetry that the structure's symmetry forbids.", "The remaining notes are on the crystal's structure and ground state.", "r²SCAN can choose the wrong magnetic order in a metal."], "structure": {"cell": {"a": 4.16, "c": 10.731}, "sites": [["Gd", "2a", 0, 0, 0], ["Ag", "4d", 0, 0.5, 0.25], ["Si", "4e", 0, 0, 0.3932]], "relaxed_in": "r²SCAN", "starting_structure": "a calculated one from the Materials Project"}, "values": {"sites": {"Gd": {"isomer_shift_mm_per_s": 0.67, "quadrupole_coupling_mm_per_s": 2.12, "Vzz_1e21_V_per_m2": 4.81, "asymmetry": 0.01, "Vzz_axis": "along c"}}}, "ground_state": {"method": "r²SCAN", "program": "dft", "energy_above_hull_meV_per_atom": 0, "magnetic_order": "antiferromagnetic"}, "notes_on_the_results": {"notes": ["No hyperfine field is given, since in our tests at Eu and Gd its contact part was 3 to 8 times the whole measured field."]}, "run_times": {"this_property": ["r²SCAN single point with electric field gradients, 2 runs (10 atoms, spin-polarised): 42 s (960 k-points) and 80 s (2,160 k-points) on 16 vCPUs (AMD EPYC)."]}}